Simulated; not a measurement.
{"formula": "NiGe2", "space_group": "Cmce", "property": "phonon spectrum", "method": {"name": "harmonic phonons by finite displacements in r²SCAN", "program": "The DFT code for the forces and phonopy 4.13 for the interpolation, with our own scripts for the force constants and sums", "known_error": "In our tests on crystals that r²SCAN makes metals without moments, the entropy at 298 K was typically 2% from the measured one and at worst 13% too low (13 crystals), the highest optical frequency at Γ, without any longitudinal shift, typically 4% and at worst 14% (14), and the zone's boundary wasn't tested."}, "notes": ["The force constants are from frozen waves at 6 distinct wavevectors, on a superlattice that is at least 11 Å across.", "The electrons are smeared by 0.15 eV, which weakens any anomaly that comes from the Fermi surface.", "The sums over the modes are given whether or not the crystal survives to each temperature, and leave out anharmonicity, thermal expansion and the electrons' part.", "The k-points can move a metal's low modes far: in our tests a denser mesh raised one by half in one metal, and made a large imaginary one real in another.", "An instability that the Fermi surface causes between the calculated wavevectors could be missed, as could a weak one to a uniform strain.", "The Debye temperature is that of a Debye spectrum with the same mean frequency, and can lie far from the usual one, which rests on the sound waves.", "The dispersion's lines are in the reciprocal axes of the conventional cell, and run from Γ up to the wave that doubles the primitive cell. A point with * is interpolated, which is least sure for the lowest branches, and can make a real mode imaginary.", "Wavevectors q are in the reciprocal axes of the conventional cell.", "The remaining notes are on the crystal's structure and ground state.", "A real form can lie above another if it is made at high pressure or temperature. DFT can also misrank two forms, as r²SCAN puts rutile above anatase, and hcp Co above bcc."], "values": {"has_imaginary_modes": false, "highest_frequency_cm-1": 260, "optical_frequencies_at_gamma_cm-1": [91, 103, 104, 104, 104, 104, 108, 124, 128, 128, 133, 140, 140, 142, 144, 151, 157, 167, 174, 184, 199, 202, 205, 207, 211, 213, 214, 218, 218, 219, 243, 253, 260], "frequencies_at_zone_boundary_cm-1": {"q = (1, 0, 0)": [55, 61, 63, 65, 94, 101, 104, 105, 126, 126, 126, 128, 129, 133, 142, 143, 155, 157, 158, 161, 166, 166, 172, 185, 185, 200, 204, 208, 216, 218, 220, 221, 227, 239, 253, 260], "q = (0, 0, 1/2)": [63, 63, 71, 71, 112, 112, 120, 120, 129, 129, 133, 133, 137, 137, 137, 137, 148, 148, 160, 160, 161, 161, 181, 181, 201, 201, 205, 205, 212, 212, 212, 212, 236, 236, 251, 251], "q = (1/2, 1/2, 0)": [74, 74, 82, 82, 104, 104, 114, 114, 124, 124, 130, 130, 138, 138, 140, 140, 157, 157, 157, 157, 162, 162, 188, 188, 193, 193, 202, 202, 204, 204, 220, 220, 233, 233, 255, 255], "q = (1, 0, 1/2)": [84, 84, 87, 87, 99, 99, 106, 106, 124, 124, 135, 135, 141, 141, 151, 151, 156, 156, 160, 160, 173, 173, 183, 183, 191, 191, 202, 202, 207, 207, 212, 212, 238, 238, 258, 258], "q = (1/2, 1/2, 1/2)": [87, 87, 90, 90, 98, 98, 101, 101, 111, 111, 130, 130, 150, 150, 158, 158, 161, 161, 162, 162, 177, 177, 178, 178, 186, 186, 199, 199, 210, 210, 213, 213, 243, 243, 253, 253]}, "dispersion_cm-1": {"(ζ, 0, 0)": {"ζ = 0": [0, 0, 0, 91, 103, 104, 104, 104, 105, 108, 124, 128, 128, 133, 140, 140, 142, 144, 151, 157, 167, 174, 184, 199, 202, 205, 207, 211, 213, 214, 218, 219, 219, 243, 253, 260], "ζ = 1/2*": [32, 34, 76, 81, 85, 104, 106, 109, 112, 117, 122, 124, 128, 132, 133, 141, 143, 148, 164, 166, 168, 174, 177, 187, 197, 197, 208, 208, 215, 218, 218, 220, 226, 240, 253, 260], "ζ = 1": [55, 61, 63, 65, 94, 101, 104, 105, 126, 126, 126, 128, 129, 133, 142, 143, 155, 157, 158, 161, 166, 166, 172, 185, 185, 200, 204, 208, 216, 218, 220, 221, 227, 239, 253, 260]}, "(0, ζ, 0)": {"ζ = 0": [0, 0, 0, 91, 103, 104, 104, 104, 105, 108, 124, 128, 128, 133, 140, 140, 142, 144, 151, 157, 167, 174, 184, 199, 202, 205, 207, 211, 213, 214, 218, 219, 219, 243, 253, 260], "ζ = 1/2*": [57, 70, 86, 91, 99, 100, 112, 122, 124, 127, 130, 134, 139, 139, 140, 150, 150, 152, 152, 160, 163, 169, 181, 184, 196, 196, 199, 199, 204, 213, 217, 220, 229, 237, 251, 258], "ζ = 1": [55, 61, 63, 65, 94, 101, 104, 105, 126, 126, 126, 128, 129, 133, 142, 143, 155, 157, 158, 161, 166, 166, 172, 185, 185, 200, 204, 208, 216, 218, 220, 221, 227, 239, 253, 260]}, "(0, 0, ζ)": {"ζ = 0": [0, 0, 0, 91, 103, 104, 104, 104, 105, 108, 124, 128, 128, 133, 140, 140, 142, 144, 151, 157, 167, 174, 184, 199, 202, 205, 207, 211, 213, 214, 218, 219, 219, 243, 253, 260], "ζ = 1/4*": [33, 39, 74, 86, 93, 106, 114, 114, 114, 117, 121, 129, 138, 138, 139, 140, 143, 150, 151, 156, 164, 174, 181, 195, 200, 205, 206, 207, 211, 211, 216, 217, 222, 243, 252, 256], "ζ = 1/2": [63, 63, 71, 71, 112, 112, 120, 120, 129, 129, 133, 133, 137, 137, 137, 137, 148, 148, 160, 160, 161, 161, 181, 181, 201, 201, 205, 205, 212, 212, 212, 212, 236, 236, 251, 251]}}, "density_of_states": {"bin_width_cm-1": 20, "percent_of_modes": [0, 0, 1, 4, 8, 12, 12, 14, 11, 10, 15, 4, 8, 0]}, "mean_frequency_cm-1": 160, "mean_frequency_by_element_cm-1": {"Ni": 170, "Ge": 154}, "debye_temperature_of_the_mean_frequency_K": 306, "widest_gap_cm-1": 8, "branch_groups": [{"branches": 34, "range_cm-1": [0, 243], "kinetic_energy_percent": {"Ge": 69, "Ni": 31}}, {"branches": 2, "range_cm-1": [251, 260], "kinetic_energy_percent": {"Ni": 81, "Ge": 19}}], "zero_point_energy_meV_per_atom": 29.7, "vibrational_free_energy_meV_per_atom": {"50 K": 29, "100 K": 26, "200 K": 7, "298 K": -23, "600 K": -158, "1000 K": -396}, "vibrational_entropy_J_per_K_mol_atoms": {"50 K": 2.8, "100 K": 10.8, "200 K": 24.5, "298 K": 33.7, "600 K": 50.6, "1000 K": 63.2}, "isochoric_heat_capacity_J_per_K_mol_atoms": {"50 K": 6.9, "100 K": 16.3, "200 K": 22.2, "298 K": 23.6, "600 K": 24.6, "1000 K": 24.8}, "isochoric_specific_heat_at_298_K_J_per_g_K": 0.348, "mean_on_site_force_constant_N_per_m": {"Ni": 111, "Ge": 112}, "rms_displacement_along_one_axis_at_298_K_Å": {"Ni": 0.085, "Ge": 0.083}, "rms_displacement_along_one_axis_at_0_K_Å": {"Ni": 0.044, "Ge": 0.042}, "rms_displacement_by_axis_at_298_K_Å": {"Ni": {"a": 0.079, "b": 0.089, "c": 0.088}, "Ge": {"a": 0.086, "b": 0.081, "c": 0.081}}}, "structure": {"cell": {"a": 10.806, "b": 5.74, "c": 5.731}, "sites": [["Ni", "8d", 0.1156, 0, 0], ["Ge", "8e", 0.25, 0.2445, 0.25], ["Ge", "8f", 0, 0.1546, 0.3434]], "relaxed_in": "r²SCAN", "starting_structure": "a calculated one from the Materials Project"}, "ground_state": {"method": "r²SCAN", "program": "dft", "energy_above_hull_meV_per_atom": 89, "magnetic_order": "none"}, "notes_on_the_results": {"notes": ["The zone's boundary is listed only where a wave doubles the cell. The softest mode there has 68% of its kinetic energy on Ge and 32% on Ni, and moves the atoms mostly along b. Ge moves furthest.", "The remaining notes are on the crystal's structure and ground state.", "Another structure of this formula, one built by analogy with a form of NiSi₂, in space group Fm-3m, lies 26 meV per atom below the crystal."]}, "run_times": {"this_property": ["r²SCAN single point, 49 runs: from 17 s (12 atoms, 576 k-points) to 2.5 min (24 atoms, 288 k-points) on 16 vCPUs, summing to 78 min.", "phonopy, phonon spectrum and thermal properties from given force constants (12 atoms): 2 s on 4 vCPUs (Intel Xeon).", "phonopy, phonon density of states from given force constants (12 atoms): 1 s on 4 vCPUs (Intel Xeon).", "phonopy, phonon dispersion from given force constants (12 atoms): 1 s on 4 vCPUs (Intel Xeon).", "Together these used 21 vCPU-hours."]}}